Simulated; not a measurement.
{"formula": "ZrTi2N4", "space_group": "Cmcm", "property": "band gap", "method": {"name": "HSE06, without phonons or spin–orbit coupling", "program": "dft", "known_error": "In our tests HSE06 closed several narrow gaps, of up to 0.3 eV, and an optical one of 0.75 eV. A zero can also be false where the real crystal has a lower symmetry."}, "notes": ["The calculation keeps the crystal's symmetry, so it could miss a gap that needs orbitals or charges to order, or atoms to pair."], "caution": "The crystal's structure or ground state is in some doubt; see the notes after the results.", "structure": {"cell": {"a": 2.979, "b": 9.775, "c": 9.973}, "sites": [["Zr", "4c", 0, 0.1143, 0.25], ["Ti", "8f", 0, 0.3679, 0.0696], ["N", "4a", 0, 0, 0], ["N", "4c", 0, 0.4573, 0.25], ["N", "8f", 0, 0.2681, 0.6177]], "relaxed_in": "r²SCAN", "starting_structure": "a calculated one from the Alexandria database"}, "values": {"band_gap_eV": 0.0}, "ground_state": {"method": "r²SCAN", "program": "dft", "energy_above_hull_meV_per_atom": 12, "band_gap_eV": 0.0, "magnetic_order": "none"}, "notes_on_the_results": {"notes": ["The valence and conduction bands overlap, by at least 0.11 eV.", "The remaining notes are on the crystal's structure and ground state.", "The ground state's bands, in r²SCAN, touch or overlap only slightly, and that functional can close a real gap."]}, "run_times": {"this_property": ["HSE06 single point with band energies (14 atoms, 96 k-points, bands at 1 k-point): 44 s on 16 vCPUs (Intel Xeon).", "HSE06 single point (14 atoms, 96 k-points): 82 s on 16 vCPUs (AMD EPYC).", "Together these used 34 vCPU-minutes."]}}